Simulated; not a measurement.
{"formula": "FeH3C4PO4", "space_group": "Cc", "property": "Bader charges", "method": {"name": "r²SCAN+rVV10, with Bader's analysis of the density", "program": "our DFT code", "known_error": "In our tests on over 100 crystals, our DFT code's and VASP's mean charges of an element differed by 0.01 e in the median, and by about 0.3 e at most, in perchlorates, where our DFT code's match a calculation with all the electrons."}, "notes": ["Sites are numbered by element in the order of the structure's list, and are given only where an element's atoms differ by 0.05 e or more.", "A Bader charge is not an oxidation state: in a salt it's usually smaller, and in an alloy it also counts how the atoms share the space.", "Our own script averages the atoms' charges, and gives any maximum of the density on a bond between two like atoms of a non-metal or metalloid to those atoms.", "The remaining notes are on the crystal's structure and ground state.", "In a crystal of molecules, the gap in r²SCAN+rVV10 was typically 35 to 45% narrower than by G₀W₀ in our tests."], "values": {"mean_charges_e": {"Fe": 0.72, "H": -0.5, "C": 0.95, "P": 1.83, "O": -1.21}, "charges_of_unlike_sites_e": {"C1": 0.93, "C2": 1.01, "C3": 0.94, "C4": 0.91}, "mean_basin_volumes_Å3": {"Fe": 10.8, "H": 9.3, "C": 10.7, "P": 11.9, "O": 19.1}}, "structure": {"cell": {"a": 11.562, "b": 6.78, "c": 9.061, "beta": 106.83}, "sites": [["Fe", "4a", 0, 0.1693, 0], ["H", "4a", 0.1412, 0.1979, 0.7535], ["H", "4a", 0.2504, 0.3089, 0.972], ["H", "4a", 0.2303, -0.0044, 0.9341], ["C", "4a", 0.0892, 0.298, 0.1635], ["C", "4a", 0.3756, 0.3326, 0.5754], ["C", "4a", 0.4219, 0.1897, 0.3376], ["C", "4a", 0.4955, 0.4092, 0.983], ["P", "4a", 0.1601, 0.1682, 0.9119], ["O", "4a", 0.1468, 0.3836, 0.2692], ["O", "4a", 0.2943, 0.3355, 0.6241], ["O", "4a", 0.3695, 0.0983, 0.2321], ["O", "4a", 0.4913, 0.2397, 0.9733]], "relaxed_in": "r²SCAN+rVV10", "starting_structure": "a measured one from the Crystallography Open Database"}, "ground_state": {"method": "r²SCAN+rVV10", "program": "our DFT code", "energy_above_hull_meV_per_atom": 545, "magnetic_order": "none"}, "notes_on_the_results": {"notes": ["The remaining notes are on the crystal's structure and ground state.", "Its volume ends 7% smaller than in the measured structure from which it began. The calculation leaves out thermal and zero-point expansion."]}, "run_times": {"this_property": ["Our DFT code, r²SCAN+rVV10 single point with Bader charges (26 atoms, 128 k-points): 34 s on 16 vCPUs (AMD EPYC)."]}}